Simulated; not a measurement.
{"material": "amorphous SiO₂/largely crystalline HfO₂ with an oxide layer of 50% Ga and 50% Po", "family": "dipole layers between amorphous silica and largely crystalline hafnia", "design": {"dopant": "Ga", "codopant": "Po", "share": 50}, "added_cations_1e14_per_cm2": {"Ga": 3.63, "Po": 3.63}, "method": "Learned potentials made this structure. NEP89 quenched the two films, and PET-MAD relaxed them, and then, with every mass set to 25 u, melted the middle of the stack at 5000 K, held it at 3200 K for 4.5 ps, cooled it to 1400 K in 9 ps and then to 100 K, and relaxed it. r²SCAN at 500 eV (PAW, Γ point, dipole correction) then relaxed it for up to 12 steps, towards 0.12 eV/Å. Atoms tagged 0 stayed where the potentials put them, and those tagged 2 moved as one body. The undoped stacks' and crystalline oxides' values were calculated beforehand in the DFT code, with the same PAW files. A threshold shift is the vacuum step of a blank, which is the same stack with a layer of HfO₂, less this stack's.", "check_against_measurements": "This method missed its check: for six elements, differences between mean shifts were 0.32 V off, where 0.25 was allowed and predicting no change gives 0.44. That supports a large change's direction, and not its size. The other quantities are unchecked. No measured shift was compared for Ga. No measured shift was compared for Po.", "limits": "There is no silicon channel, gate metal or fixed charge, and the layer was put at the interface by hand. The potentials have no explicit long-range electrostatics. PET-MAD's energies favour large dipoles more than r²SCAN's do, so it probably exaggerates differences between layers. The slab's free faces can set its gap. The melt's height is fixed by an assumed volume for each oxide, which the added thickness mostly repeats.", "note": "This is one small glass. Its step scatters from glass to glass by 0.6 to 1.2 V, depending on the layer, so only the mean of many is a prediction. A state's shares are as the DFT code divides it among the atoms, and another division would give other shares.", "zero_of_the_shifts": "The blank only adds HfO₂ to HfO₂, which should shift nothing, yet its vacuum step lies 0.26 ± 0.05 V from that of the stack with no layer, for an unknown cause. So the zero of these shifts is unsure by about that much, and those from the blank were mostly more negative than the measured ones.", "threshold_shift_of_all_cells_V": {"mean": -0.516, "standard_error": 0.066, "cells": 127, "mean_from_the_stack_with_no_layer": -0.252}, "r2SCAN": {"vacuum_step_hafnia_less_silica_eV": -1.567, "slab_gap_eV": 2.164, "highest_filled_state_shares": {"O": 0.96, "Si": 0.04, "Hf": 0.0, "Po": 0.0, "Ga": 0.0}, "lowest_empty_state_shares": {"O": 0.45, "Si": 0.01, "Hf": 0.04, "Po": 0.5, "Ga": 0.0}, "threshold_shift_V": 0.277, "largest_force_left_eV_per_angstrom": 0.119, "dopants": {"Ga": {"effective_coordination_number": 4.61, "oxygen_bond_angstrom": 1.905, "share_of_its_oxygens_on_Si": 0.11, "share_of_its_oxygens_on_Hf": 0.89}, "Po": {"effective_coordination_number": 3.43, "oxygen_bond_angstrom": 2.062, "share_of_its_oxygens_on_Si": 0.47, "share_of_its_oxygens_on_Hf": 0.67}}, "Si_O_Si_bridges": 43, "oxygens_on_one_Si": 11, "O_O_bonds": 0}, "structure_from_the_learned_potentials": {"cell_angstrom": [10.5, 10.5, 29.0], "elements": "O Si O Si O O O Si Si Si Si O O O O O O O Si O O O O O O O O Si Si O O O Si Si Si Si O O O O O Si O Si Si O O Si O O O Si Si Si O O Si O O O O O O O O O O Si Si O O Si O O O Hf Hf O O O O Hf Hf O O Hf O O O Hf Hf O Hf O O O O O O Hf Hf Hf O Hf Hf O O O O O O O O O Hf Hf Hf O O O O Hf Hf O O O Hf O O Hf O Hf Hf O Hf O O O O Hf O O O O O O O Po Ga Ga Po O Po Ga O O O O O O O Ga O O Po O", "tags": "0001110010001000011100110010001011000011000011100001111111001111101111101221112211222212211111211122221112111111111222212222221111212121221222221111111111111111111111", "positions_angstrom": [[5.39, 8.342, 5.884], [2.246, 3.444, 5.968], [2.34, 6.485, 7.952], [2.634, 9.251, 11.372], [8.851, 5.203, 10.65], [6.326, 8.527, 12.767], [1.194, 2.421, 5.25], [0.856, 8.887, 6.466], [7.739, 4.149, 10.077], [4.861, 2.137, 6.582], [2.404, 6.354, 6.323], [0.125, 1.775, 7.575], [9.842, 9.281, 10.373], [1.341, 10.381, 6.029], [5.27, 7.155, 8.2], [6.27, 3.005, 6.594], [5.158, 4.375, 8.443], [3.748, 2.949, 10.471], [2.669, 1.835, 10.871], [7.142, 2.81, 15.091], [3.773, 2.955, 5.675], [7.704, 4.504, 8.478], [0.206, 6.844, 14.716], [4.953, 6.216, 12.458], [3.962, 6.274, 5.954], [1.108, 8.76, 8.064], [2.402, 8.27, 10.123], [6.443, 4.4, 7.447], [5.823, 9.786, 6.498], [7.312, 9.922, 5.909], [7.883, 0.18, 10.753], [1.628, 7.661, 5.728], [6.086, 2.381, 13.925], [7.124, 1.684, 10.988], [0.986, 2.712, 8.555], [5.941, 8.342, 9.055], [6.418, 5.698, 6.455], [5.719, 9.681, 8.126], [3.126, 0.274, 11.082], [1.275, 9.375, 12.328], [4.353, 1.982, 8.134], [0.433, 1.247, 6.072], [5.031, 0.62, 6.024], [8.786, 10.09, 6.461], [9.286, 6.412, 15.402], [5.228, 8.181, 10.48], [3.649, 8.495, 12.393], [1.553, 7.498, 8.965], [9.752, 8.802, 6.198], [9.444, 0.815, 5.61], [1.853, 4.984, 5.633], [1.506, 3.856, 12.836], [10.442, 5.096, 10.305], [5.109, 7.795, 12.051], [8.067, 6.665, 14.367], [2.004, 2.351, 12.284], [4.41, 5.015, 13.424], [5.92, 1.611, 9.943], [0.121, 3.906, 9.202], [8.699, 10.322, 8.077], [7.549, 8.354, 9.356], [6.221, 3.943, 10.587], [5.186, 3.59, 13.352], [0.475, 6.53, 9.725], [1.5, 1.758, 9.756], [2.088, 3.343, 7.567], [0.749, 4.664, 11.648], [8.469, 9.669, 9.54], [5.025, 2.976, 9.422], [8.354, 2.659, 10.528], [6.826, 1.714, 12.617], [5.295, 6.881, 6.598], [6.101, 6.307, 17.779], [7.945, 0.627, 23.746], [7.617, 9.377, 21.932], [5.122, 5.958, 19.61], [9.423, 10.132, 15.756], [1.057, 7.698, 20.122], [10.386, 0.632, 23.695], [5.089, 9.383, 21.736], [2.213, 3.51, 16.242], [5.126, 2.282, 19.455], [1.255, 4.127, 22.221], [2.694, 4.126, 23.748], [5.136, 7.631, 23.694], [9.091, 5.877, 23.321], [8.482, 5.646, 18.747], [7.945, 4.127, 23.75], [2.368, 2.377, 21.933], [10.36, 2.337, 19.468], [7.807, 7.449, 18.239], [9.22, 9.991, 17.745], [5.412, 9.847, 16.261], [6.321, 0.546, 20.106], [2.695, 0.626, 23.747], [0.945, 1.865, 17.824], [3.642, 0.837, 16.941], [1.136, 0.736, 20.11], [7.617, 2.378, 21.934], [3.84, 5.876, 23.322], [3.841, 9.375, 23.321], [6.505, 4.128, 22.222], [5.113, 3.477, 17.594], [10.399, 9.546, 19.547], [2.31, 7.6, 18.414], [2.367, 9.377, 21.933], [0.941, 9.704, 15.335], [6.378, 7.554, 20.04], [3.205, 2.816, 19.146], [3.795, 7.591, 19.88], [1.544, 9.482, 18.28], [9.099, 0.739, 19.888], [9.224, 2.98, 17.826], [6.763, 1.762, 17.923], [0.185, 3.206, 16.1], [1.254, 0.627, 22.222], [9.091, 2.377, 23.323], [10.386, 4.132, 23.691], [10.34, 2.384, 21.737], [9.119, 7.968, 19.62], [7.946, 7.627, 23.747], [1.255, 7.627, 22.219], [9.09, 9.377, 23.322], [2.695, 7.625, 23.745], [10.339, 9.386, 21.735], [10.339, 5.886, 21.736], [5.038, 9.258, 19.575], [7.368, 9.882, 15.413], [3.672, 9.643, 14.946], [10.245, 6.005, 19.593], [2.367, 5.876, 21.933], [4.602, 6.711, 16.449], [6.505, 7.627, 22.221], [5.083, 1.277, 14.708], [6.504, 0.626, 22.221], [5.962, 4.12, 20.07], [7.618, 5.876, 21.935], [10.386, 7.632, 23.692], [3.61, 5.702, 18.148], [3.84, 2.376, 23.323], [5.09, 2.383, 21.739], [5.135, 4.131, 23.694], [5.136, 0.628, 23.693], [5.089, 5.886, 21.737], [0.562, 4.155, 20.037], [4.301, 8.632, 17.632], [9.155, 9.408, 13.616], [9.962, 10.425, 12.097], [7.272, 8.295, 14.261], [7.724, 0.378, 18.727], [7.27, 3.613, 17.041], [6.586, 9.438, 18.082], [2.971, 1.052, 15.062], [3.268, 3.873, 17.644], [3.936, 0.412, 19.438], [0.908, 6.234, 18.062], [5.717, 8.037, 15.48], [0.628, 3.523, 14.124], [2.619, 7.286, 16.257], [4.574, 5.476, 14.969], [9.86, 1.472, 15.484], [2.364, 0.82, 18.521], [9.404, 4.867, 15.927], [8.942, 7.534, 16.574], [1.829, 8.06, 14.532], [2.838, 4.75, 13.138]]}, "structure_after_r2SCAN": {"cell_angstrom": [10.5, 10.5, 29.0], "elements": "O Si O Si O O O Si Si Si Si O O O O O O O Si O O O O O O O O Si Si O O O Si Si Si Si O O O O O Si O Si Si O O Si O O O Si Si Si O O Si O O O O O O O O O O Si Si O O Si O O O Hf Hf O O O O Hf Hf O O Hf O O O Hf Hf O Hf O O O O O O Hf Hf Hf O Hf Hf O O O O O O O O O Hf Hf Hf O O O O Hf Hf O O O Hf O O Hf O Hf Hf O Hf O O O O Hf O O O O O O O Po Ga Ga Po O Po Ga O O O O O O O Ga O O Po O", "tags": "0001110010001000011100110010001011000011000011100001111111001111101111101221112211222212211111211122221112111111111222212222221111212121221222221111111111111111111111", "positions_angstrom": [[5.39, 8.342, 5.884], [2.246, 3.444, 5.968], [2.34, 6.485, 7.952], [2.698, 9.315, 11.302], [8.881, 5.204, 10.661], [6.405, 8.666, 12.575], [1.194, 2.421, 5.25], [0.856, 8.887, 6.466], [7.791, 4.149, 10.061], [4.861, 2.137, 6.582], [2.404, 6.354, 6.323], [0.125, 1.775, 7.575], [9.852, 9.287, 10.335], [1.341, 10.381, 6.029], [5.27, 7.155, 8.2], [6.27, 3.005, 6.594], [5.158, 4.375, 8.443], [3.779, 2.994, 10.44], [2.728, 1.857, 10.822], [7.322, 3.099, 14.96], [3.773, 2.955, 5.675], [7.704, 4.504, 8.478], [0.316, 6.894, 14.447], [5.026, 6.317, 12.377], [3.962, 6.274, 5.954], [1.108, 8.76, 8.064], [2.408, 8.266, 10.121], [6.443, 4.4, 7.447], [5.823, 9.786, 6.498], [7.312, 9.922, 5.909], [7.91, 0.205, 10.716], [1.628, 7.661, 5.728], [6.289, 2.571, 13.833], [7.177, 1.722, 10.934], [0.986, 2.712, 8.555], [5.941, 8.342, 9.055], [6.418, 5.698, 6.455], [5.719, 9.681, 8.126], [3.24, 0.314, 10.979], [1.336, 9.551, 12.223], [4.353, 1.982, 8.134], [0.433, 1.247, 6.072], [5.031, 0.62, 6.024], [8.786, 10.09, 6.461], [9.385, 6.58, 15.168], [5.151, 8.251, 10.425], [3.682, 8.572, 12.369], [1.553, 7.498, 8.965], [9.752, 8.802, 6.198], [9.444, 0.815, 5.61], [1.853, 4.984, 5.633], [1.612, 3.916, 12.739], [10.461, 5.116, 10.275], [5.147, 7.897, 11.996], [8.121, 6.821, 14.18], [2.087, 2.376, 12.247], [4.512, 5.102, 13.329], [5.945, 1.62, 9.922], [0.121, 3.906, 9.202], [8.699, 10.322, 8.077], [7.541, 8.34, 9.377], [6.287, 3.917, 10.586], [5.316, 3.701, 13.222], [0.443, 6.559, 9.693], [1.508, 1.768, 9.763], [2.088, 3.343, 7.567], [0.85, 4.712, 11.563], [8.461, 9.66, 9.527], [5.046, 2.966, 9.394], [8.427, 2.653, 10.44], [6.987, 1.797, 12.572], [5.295, 6.881, 6.598], [6.281, 6.623, 17.55], [8.127, 0.934, 23.518], [7.799, 9.684, 21.705], [5.307, 6.26, 19.391], [9.486, 10.259, 15.596], [1.233, 7.986, 19.897], [10.568, 0.939, 23.467], [5.271, 9.69, 21.509], [2.359, 3.694, 16.031], [5.297, 2.571, 19.236], [1.437, 4.434, 21.994], [2.876, 4.433, 23.52], [5.318, 7.939, 23.467], [9.273, 6.184, 23.094], [8.647, 5.972, 18.472], [8.127, 4.434, 23.522], [2.55, 2.684, 21.706], [10.515, 2.632, 19.287], [7.994, 7.796, 18.021], [9.257, 10.112, 17.593], [5.48, 10.048, 16.038], [6.495, 0.841, 19.886], [2.877, 0.933, 23.52], [1.071, 2.127, 17.624], [3.818, 1.117, 16.78], [1.304, 1.036, 19.895], [7.799, 2.686, 21.707], [4.022, 6.184, 23.095], [4.023, 9.683, 23.094], [6.687, 4.436, 21.995], [5.274, 3.78, 17.378], [10.565, 9.822, 19.344], [2.474, 7.896, 18.199], [2.549, 9.684, 21.705], [0.897, 9.704, 15.244], [6.562, 7.868, 19.8], [3.355, 3.048, 18.897], [3.965, 7.878, 19.676], [1.705, 9.781, 18.08], [9.272, 1.021, 19.646], [9.357, 3.28, 17.674], [6.948, 2.104, 17.764], [0.281, 3.36, 15.97], [1.436, 0.934, 21.994], [9.273, 2.685, 23.095], [10.568, 4.44, 23.464], [10.522, 2.691, 21.51], [9.296, 8.223, 19.441], [8.128, 7.934, 23.519], [1.437, 7.934, 21.992], [9.272, 9.684, 23.094], [2.877, 7.933, 23.518], [10.521, 9.693, 21.508], [10.521, 6.193, 21.508], [5.183, 9.542, 19.369], [7.438, 10.05, 15.217], [3.665, 9.974, 14.764], [10.407, 6.299, 19.365], [2.549, 6.183, 21.705], [4.741, 6.915, 16.25], [6.687, 7.934, 21.994], [5.274, 1.49, 14.628], [6.686, 0.934, 21.993], [6.148, 4.42, 19.827], [7.8, 6.183, 21.708], [10.568, 7.939, 23.465], [3.765, 5.96, 17.973], [4.022, 2.683, 23.096], [5.272, 2.69, 21.511], [5.317, 4.438, 23.467], [5.318, 0.936, 23.466], [5.271, 6.193, 21.51], [0.74, 4.456, 19.802], [4.414, 8.858, 17.41], [9.217, 9.527, 13.443], [10.019, 10.519, 11.939], [7.379, 8.48, 14.06], [7.859, 0.67, 18.522], [7.441, 3.935, 16.888], [6.667, 9.764, 17.838], [3.193, 1.419, 14.921], [3.429, 4.142, 17.414], [4.1, 0.692, 19.267], [1.046, 6.549, 17.823], [5.716, 8.257, 15.181], [0.706, 3.611, 14.002], [2.764, 7.487, 16.052], [4.692, 5.563, 14.869], [9.958, 1.612, 15.383], [2.538, 1.148, 18.354], [9.466, 5.048, 15.743], [9.095, 7.788, 16.286], [1.867, 8.204, 14.389], [2.95, 4.79, 13.043]]}, "run_times": ["melt and quench of 2 cells with the learned potential PET-MAD, 64 runs (166 atoms): 2,006 to 6,921 s each on 4 vCPUs (AMD EPYC, Intel Xeon).", "r²SCAN relaxation, 128 runs (166 atoms): 451 to 1,874 s each on 16 vCPUs (AMD EPYC, Intel Xeon).", "HSE06 single point, 4 runs (166 atoms): 658 to 1,834 s each on 16 vCPUs (AMD EPYC, Intel Xeon)."]}